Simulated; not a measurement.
{"formula": "C7H3OClF2", "space_group": "P-1", "property": "relaxed structure and formation energy", "method": {"name": "r²SCAN+rVV10", "program": "dft", "known_error": "On molecular and organic crystals with hydrogen in our tests, none with a Hubbard U, it put 14 formation energies 0.1 eV per atom below their measured enthalpies, and made volumes 5% too small, on average. Its competing phases and elements may have used any of our builds. Put on one zero, their energies agreed within 0.13 meV per atom in nine of ten, but about one magnetic run in fifty ended in another state."}, "notes": ["A learned potential took the relaxation's first steps, and DFT finished it. No distortion of lower symmetry was looked for, except any that an order of spins or orbitals brings, so the crystal may be unstable against one.", "The hull is built from a list of measured and predicted phases of these elements, in the same method. Most of those were relaxed by a learned potential and then loosely by DFT, which in a few left the potential's cell as it was.", "The formation energy leaves out zero-point energy, which matters with so much hydrogen.", "The cohesive energy is relative to free atoms, and not to free molecules.", "An organic compound can lie far above the hull and still keep, since its bonds change only over high barriers.", "A label such as C1 counts that element's sites, in the structure's order.", "The formation energy is relative to graphite, H₂ molecules, O₂ molecules, Cl₂ molecules and F₂ molecules.", "Our list of phases has no other structure of this formula, so none was compared.", "In a crystal of molecules, the gap in r²SCAN+rVV10 was typically 35 to 45% narrower than by G₀W₀ in our tests."], "structure": {"cell": {"a": 6.793, "b": 6.989, "c": 7.977, "alpha": 95.18, "beta": 104.26, "gamma": 116.26}, "sites": [["C", "2i", 0.0497, 0.2667, 0.4319], ["C", "2i", 0.1345, 0.2745, 0.6107], ["C", "2i", 0.1567, 0.2381, 0.313], ["C", "2i", 0.3332, 0.2528, 0.6749], ["C", "2i", 0.3546, 0.2166, 0.3755], ["C", "2i", 0.411, 0.2509, 0.8632], ["C", "2i", 0.442, 0.2246, 0.5535], ["H", "2i", 0.0863, 0.2322, 0.174], ["H", "2i", 0.404, 0.7917, 0.3985], ["H", "2i", 0.4387, 0.1934, 0.2827], ["O", "2i", 0.309, 0.241, 0.9671], ["Cl", "2i", 0.3098, 0.7361, 0.0627], ["F", "2i", 0.0202, 0.3017, 0.7156], ["F", "2i", 0.1441, 0.7166, 0.6228]], "relaxed_in": "r²SCAN+rVV10", "before_relaxation": {"source": "a measured one from the Crystallography Open Database", "space_group": "P-1", "cell": {"a": 6.861, "b": 7.197, "c": 8.039, "alpha": 94.6, "beta": 104.28, "gamma": 115.92}, "sites": [["C", "2i", 0.0518, 0.2649, 0.4314], ["C", "2i", 0.136, 0.2716, 0.6083], ["C", "2i", 0.1583, 0.2387, 0.3138], ["C", "2i", 0.332, 0.2515, 0.6723], ["C", "2i", 0.3544, 0.2186, 0.3756], ["C", "2i", 0.4121, 0.2502, 0.8607], ["C", "2i", 0.4416, 0.226, 0.5523], ["H", "2i", 0.091, 0.229, 0.188], ["H", "2i", 0.426, 0.787, 0.407], ["H", "2i", 0.433, 0.202, 0.297], ["O", "2i", 0.3104, 0.236, 0.9628], ["Cl", "2i", 0.3108, 0.7298, 0.0661], ["F", "2i", 0.0215, 0.2974, 0.7137], ["F", "2i", 0.1409, 0.7181, 0.6234]]}}, "values": {"formation_energy_eV_per_atom": -0.436, "energy_above_hull_meV_per_atom": 282, "cohesive_energy_eV_per_atom": 5.21, "band_gap_eV": 2.99, "gap_is_direct": false, "least_direct_gap_eV": 3.02, "density_g_per_cm3": 1.83, "volume_Å3_per_atom": 11.44, "magnetic_order": "none", "dimensions_of_bonding": 0, "is_polar": false, "nearest_neighbours_Å": {"C–H": 1.08, "C–O": 1.19, "C–F": 1.33, "C–C": 1.38, "C–Cl": 1.8}, "neighbours": {"C1 and C2": "1 F at 1.33 to 1.34 Å and 2 C at 1.38 to 1.40 Å", "C3, C5 and C7": "1 H at 1.08 Å and 2 C at 1.38 to 1.40 Å (C–C–C 119 to 121°)", "C4": "3 C (2 at 1.40 and 1 at 1.47 Å)", "C6": "1 O at 1.19 Å, 1 C at 1.47 Å (O–C–C 127°) and 1 Cl at 1.80 Å", "H1, H2 and H3": "1 C at 1.08 Å", "O": "1 C at 1.19 Å", "Cl": "1 C at 1.80 Å", "F1 and F2": "1 C at 1.33 to 1.34 Å"}, "lowest_mixture_of_other_formulas": [{"formula": "C", "share_of_atoms": 0.464}, {"formula": "HF", "space_group": "Cmc2_1", "share_of_atoms": 0.286, "formation_energy_eV_per_atom": -1.678, "structure_is_from": "our own calculations"}, {"formula": "HCl", "space_group": "Cmc2_1", "share_of_atoms": 0.143, "formation_energy_eV_per_atom": -0.632, "structure_is_from": "the Materials Project"}, {"formula": "CO2", "space_group": "Pa-3", "share_of_atoms": 0.107, "formation_energy_eV_per_atom": -1.384, "structure_is_from": "the Materials Project"}], "energy_above_that_mixture_meV_per_atom": 282}, "measured": ["Measured at 90 K: a = 6.861 Å, b = 7.197 Å, c = 8.039 Å, α = 94.60°, β = 104.28° and γ = 115.92° (Crystal Growth & Design, 2012; COD 4506088). The relaxed volume is 5.2% smaller. In the measured cell, the relaxed fractional coordinates put every atom but H within 0.06 Å of its measured place, and every H within 0.17 Å. A measured place of H is often rough, above all where it was found with X-rays, which hardly see H and put it too near the atom that it is bonded to.", "Measured: volume 12.07 Å³/atom (90 K, diffraction)."], "notes_on_the_results": {"notes": ["Its volume ends 5% smaller than in the measured structure from which it began. The calculation leaves out thermal and zero-point expansion.", "The strongest bonds, judged by their lengths, form separate C₇H₃OClF₂ groups, and the shortest contact between those is H–O at 2.49 Å. Between atoms other than H it is F–F at 2.86 Å.", "No moments survive from a start with parallel spins.", "The band gap is indirect, from the zone-boundary point k = (0, 0.5, −0.5) to a point near k = (0.06, 0.2, 0.38). The least direct gap lies at a point near k = (0.02, −0.57, 0.35). Here k is in the reciprocal axes of the conventional cell."]}, "run_times": {"relaxation_and_ground_state": ["The learned potential PET-MAD, first guess at the structure, which DFT may not use (28 atoms): 32 s on 4 vCPUs (AMD EPYC).", "r²SCAN+rVV10 single point (28 atoms, 36 k-points, spin-polarised): 11 s on 16 vCPUs (AMD EPYC).", "r²SCAN+rVV10 relaxation, 3 runs (28 atoms): from 8 s (32 k-points, 2 steps) to 24 s (36 k-points, 13 steps) on 16 vCPUs (AMD EPYC), summing to 46 s.", "r²SCAN+rVV10 single point with band energies, 3 runs (28 atoms, 32 k-points): from 7 s (bands at 15 k-points) to 15 s (bands at 141 k-points) on 16 vCPUs (AMD EPYC), summing to 34 s.", "Together these used 26 vCPU-minutes."]}}